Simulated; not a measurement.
{"formula": "Ba2LaInO5", "space_group": "Cmc2_1", "property": "Seebeck coefficient against doping and temperature", "of": {"carriers": "holes"}, "method": {"name": "Boltzmann equation at a constant relaxation time, on HSE06's bands with spin–orbit coupling, as our own script fitted them to its levels and r²SCAN's", "program": "The DFT code and BoltzTraP2 26.3.1", "known_error": "In our only tests with gaps over 1 eV in r²SCAN, on three oxides and TiCoSb, whose gaps reach 2.2 eV, it fell short of all 14 measured coefficients, typically by a third. Our checks add no k-points between the lines that a note describes, so a value can occasionally be off by several times what they show, above all where many bands cross near an edge, as in a supercell."}, "notes": ["Each mass is that of one parabolic band with as many holes and the same conductivity or Seebeck coefficient.", "The values without an axis are for grains of all orientations side by side.", "While one sign of carrier conducts, the coefficient depends on how the relaxation time changes with energy, and not on its length. The second set of values has scattering in proportion to the density of states, which in doped crystals missed measurements by more, nearly always falling short, and sometimes had the wrong sign.", "Doping only moves the Fermi level in the static crystal's bands, which is crude at 10²¹ per cm³. Phonon drag and polarons are left out, and whether the crystal can be so doped or so heated isn't calculated.", "The remaining notes are on the crystal's structure and ground state.", "The gap in r²SCAN is typically 20 to 30% too narrow, by our tests."], "caution": "Some of these results are doubtful; see the notes after them.", "structure": {"cell": {"a": 3.704, "b": 14.863, "c": 11.48}, "sites": [["Ba", "4a", 0, 0.1029, 0], ["Ba", "4a", 0, 0.1366, 0.3992], ["La", "4a", 0, 0.2174, 0.6815], ["In", "4a", 0, 0.4775, 0.2341], ["O", "4a", 0, 0.0491, 0.6519], ["O", "4a", 0, 0.2786, 0.043], ["O", "4a", 0, 0.3267, 0.3053], ["O", "4a", 0, 0.3774, 0.6946], ["O", "4a", 0, 0.4903, 0.91]], "relaxed_in": "r²SCAN", "starting_structure": "a calculated one from the Alexandria database"}, "values": {"net_doping_per_cm3": [1e+18, 1e+19, 1e+20, 1e+21], "seebeck_coefficient_microvolt_per_K": {"300 K": [687, 489, 291, 103], "600 K": [759, 561, 363, 171], "900 K": [810, 612, 414, 220]}, "seebeck_coefficient_with_scattering_by_density_of_states_microvolt_per_K": {"300 K": [660, 462, 264, 70], "600 K": [720, 522, 323, 126], "900 K": [763, 565, 367, 170]}, "seebeck_coefficient_by_axis_microvolt_per_K": {"a": {"300 K": [685, 486, 288, 94], "600 K": [745, 547, 348, 153], "900 K": [789, 590, 392, 196]}, "b": {"300 K": [693, 495, 302, 159], "600 K": [837, 639, 442, 258], "900 K": [886, 687, 489, 293]}, "c": {"300 K": [null, null, null, null], "600 K": [null, null, null, null], "900 K": [null, null, null, null]}}, "conductivity_over_relaxation_time_1e18_per_ohm_m_s": {"300 K": [0.0066, 0.066, 0.65, 5.4], "600 K": [0.0046, 0.045, 0.45, 3.9], "900 K": [0.0032, 0.032, 0.32, 2.9]}, "conductivity_over_relaxation_time_by_axis_1e18_per_ohm_m_s": {"a": {"300 K": [0.016, 0.16, 1.6, 13], "600 K": [0.01, 0.1, 1.0, 8.4], "900 K": [0.0066, 0.066, 0.65, 5.7]}, "b": {"300 K": [0.0019, 0.019, 0.19, 1.7], "600 K": [0.0019, 0.019, 0.19, 2.0], "900 K": [0.002, 0.02, 0.2, 2.0]}, "c": {"300 K": [null, null, null, null], "600 K": [null, null, null, null], "900 K": [null, null, null, null]}}, "fermi_level_below_the_valence_band_top_eV": {"300 K": [-0.15, -0.1, -0.03, 0.05], "600 K": [-0.36, -0.24, -0.12, 0.01], "900 K": [-0.59, -0.42, -0.24, -0.05]}, "conductivity_mass_in_electron_masses": {"300 K": [4.2, 4.3, 4.3, 5.2], "600 K": [6.2, 6.2, 6.3, 7.2], "900 K": [8.8, 8.8, 8.9, 9.8]}, "seebeck_mass_in_electron_masses": {"300 K": [4.5, 4.5, 4.4, 3.7], "600 K": [3.9, 3.9, 3.9, 3.7], "900 K": [3.9, 3.9, 3.9, 3.8]}, "highest_power_factor_over_relaxation_time_1e10_W_per_m_K2_s": {"300 K": 7.5, "600 K": 11, "900 K": 14}, "doping_at_that_power_factor_per_cm3": {"300 K": 4e+20, "600 K": 9e+20, "900 K": 1e+21}, "seebeck_coefficient_at_that_power_factor_microvolt_per_K": {"300 K": 178, "600 K": 183, "900 K": 220}, "gap_of_these_bands_eV": 3.82}, "ground_state": {"method": "r²SCAN", "program": "dft", "energy_above_hull_meV_per_atom": 53, "magnetic_order": "none"}, "notes_on_the_results": {"notes": ["The bands are r²SCAN's, corrected by a fit to HSE06's own levels at 39 k-points. Near the edges the fit misses a point that is left out of it by about 4 meV, on average.", "The bands have a gap of 3.82 eV, against a gap of 2.89 eV in r²SCAN with spin–orbit coupling. HSE06 places f bands only roughly, so these results would be unreliable if the narrow f bands of La lay near a band edge, which this calculation doesn't tell.", "Within 0.3 eV of their top, the valence bands have maxima at a point near k = (0.5, 0, 0.25) (2 valleys, in one spin–orbit branch), at a point near k = (0.48, 0, 0.5) (2 valleys, in one spin–orbit branch, 0.01 eV lower), at the zone-boundary point k = (0.5, 0.5, 0) (2 valleys, in one spin–orbit branch, 0.02 eV lower), at the zone-boundary point k = (0.5, 0.5, 0.5) (2 valleys, 0.05 eV lower) and further off at other points. Here k is in the reciprocal axes of the conventional cell. Valleys with a barrier of under 15 meV between them count as one. Where the coupling parts the spins, a valley that is named for a point may lie beside it. Where two bands cross, the interpolation can make the crossing look like a valley.", "The sums count the calculated bands' states within 1.2 eV of the band edges, with BoltzTraP2's limit on the Fermi function's argument (fd._FD_XMAX) set to 60. For the second set, our script finds the mean squared velocity at each energy in bins of 0.005 meV, on up to eight randomly shifted k-meshes.", "BoltzTraP2 interpolated the bands from 262 k-points that symmetry leaves distinct, and misses further points near the edges by about 2 meV. The crystal's lattice planes lie up to 11.5 Å apart, so each k-point near a band edge was put on a line of 12 across the zone, at right angles to those planes. As a check, the sums were repeated with lines of half as many, and with a Fourier series that is smoother from one line to the next, each time with other random shifts. That changes the given tables of Seebeck coefficients and conductivities by 5% or less, with a coefficient's size taken as at least 86 μV/K and at most 500. Any that it changes by over 5%, or doesn't give, is null, as is an axis's coefficient wherever its conductivity is. So is any mass or power factor that rests on one, or itself changes by over 10%, or whose best doping isn't settled.", "The highest power factor is sought among the dopings of 10¹⁷ to 10²¹ per cm³ that give the coefficient the carriers' own sign, and leave the Fermi level within 0.5 eV of the gap. At 900 K it is still rising at one of those limits."]}, "run_times": {"this_property": ["r²SCAN+SOC single point with band energies, 4 runs (18 atoms, 48 k-points): from 19 s (bands at 23 k-points) to 91 s (bands at 85 k-points) on 16 vCPUs, summing to 3.5 min.", "Gaussian-process model of a hybrid's correction to the bands, 3 runs: 1 to 2 s each on 4 vCPUs (AMD EPYC), summing to 5 s.", "HSE06+SOC single point with band energies, 3 runs (18 atoms, 20 k-points, light settings): from 2.8 min to 3.6 min (both of those: bands at 9 k-points) on 32 vCPUs (Intel Xeon), summing to 9.8 min.", "r²SCAN+SOC single point with band energies, 2 runs (18 atoms, 48 k-points, bands at 83 k-points): 2.2 to 6.3 min each on 16 vCPUs (Intel Xeon).", "BoltzTraP2, band interpolation and Boltzmann transport, 3 runs (18 atoms, 40 bands): from 45 s to 51 s (both of those: 262 irreducible k-points) on 4 vCPUs, summing to 2.4 min.", "BoltzTraP2, band interpolation and search for valleys (18 atoms, 40 bands, 102 irreducible k-points): 4 s on 4 vCPUs (AMD EPYC).", "Together these used 8.6 vCPU-hours."]}}